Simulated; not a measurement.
{"formula": "TmRuGa3", "space_group": "Pm-3m", "property": "plasma frequency and Fermi velocity", "method": {"name": "r²SCAN", "program": "Our DFT code and BoltzTraP2 26.3.1", "known_error": "In our tests on 28 metals, its plasma frequencies missed the measured ones by 13% in the median and were mostly too high, most of all in the magnets Fe and FeSn, at 1.7 and 2.6 times the measured."}, "notes": ["BoltzTraP2 interpolated the bands from 110 irreducible k-points. The sums over the Fermi surface are at 300 K, without spin–orbit coupling. The plasma frequency is Drude's, unscreened. All electrons are taken to have one mean free path λ, which isn't calculated. Correlations that make electrons heavier are left out.", "The remaining notes are on the crystal's structure and ground state.", "Tm is calculated as trivalent, with its 4f electrons held in the core, so their moment and levels are left out. Its PAW file is pslibrary's, regenerated with an added f projector that was set by agreement with VASP."], "structure": {"cell": {"a": 6.331}, "sites": [["Tm", "3c", 0, 0.5, 0.5], ["Ru", "3d", 0.5, 0, 0], ["Ga", "1b", 0.5, 0.5, 0.5], ["Ga", "8g", 0.2119, 0.2119, 0.2119]], "relaxed_in": "r²SCAN", "starting_structure": "a measured one from the Crystallography Open Database"}, "values": {"plasma_frequency_eV": 3.71, "rms_fermi_velocity_1e5_m_per_s": 5.36, "resistivity_times_mean_free_path_1e-16_ohm_m2": 20.4}, "ground_state": {"method": "r²SCAN", "program": "our DFT code", "energy_above_hull_meV_per_atom": 0, "magnetic_order_without_4f_moments": "none"}, "notes_on_the_results": {"notes": ["On their own k-mesh, these sums have 0.31 states per eV and atom at the Fermi level."]}, "run_times": {"this_property": ["Our DFT code, r²SCAN single point with band energies (15 atoms, 256 k-points, bands at 28 k-points): 18 s on 4 vCPUs (AMD EPYC).", "Our DFT code, r²SCAN single point with band energies, 4 runs (15 atoms, 256 k-points): from 10 s (bands at 44 k-points) to 25 s (bands at 320 k-points) on 16 vCPUs (AMD EPYC), summing to 73 s.", "BoltzTraP2, band interpolation and Boltzmann transport, 3 runs (15 atoms, 6 bands): from 3 s (28 irreducible k-points) to 3 s (110 irreducible k-points) on 4 vCPUs (AMD EPYC), summing to 9 s.", "Together these used 21 vCPU-minutes."]}}